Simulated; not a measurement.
{"series": "O as an interstitial at the interfaces of NiSi2 (fluorite)", "what_changes": "the other material or the faces that meet", "about": "These values are gathered from the members' own records, and the series may have further members that aren't given here. A pair of members is compared in the methods that have both. The methods disagree on it if two put it in opposite orders, each by more than any stated margin, and it's otherwise too close to tell if one is within that margin. Signs are counted likewise. A percentage is null where the mean size is within the margin. Agreement between methods doesn't show that they're right.", "quantities": [{"quantity": "segregation energy, in eV: the guest's lowest form at the interface less its lowest in the bulk, so negative where it's bound", "methods_and_checks": ["r²SCAN relaxations, from a learned potential's search, with the other methods as single points on those structures, scaled to their own lattices. They're at 0 K, with one guest in a small periodic cell. A guest is kept to its named sort of site, in the bulk too, though it may prefer another. In our tests on 6 cases at interfaces, twice the area moved the lowest segregation energy by 0.04 eV on average (8% of the mean size, and at most 0.11 eV), and the change in the work of separation by 0.07 eV on average (8% of the mean size, and at most 0.18 eV). Harder searches on other potentials found a form over 0.05 eV lower, in the bulk or at the interface, in none of 20 random cases, and on the faces in 4 of 20. None of those tests had a compound wire or SiO2. An added guest in a conducting compound has many forms. Too few measurements could be compared to pass or fail our segregation energies at interfaces. Against the only one, a loosely measured enthalpy at Al's interface with Al₂O₃, r²SCAN bound the guest too weakly, by 57% of the measured size."], "members": [{"member": "metastable form of the coincidence interface of Si-terminated NiSi2(111) with N-terminated TiN(111)", "note": "The clean interface is only metastable. ", "r²SCAN": -1.59, "PBEsol": -1.42, "RPBE": -1.39}, {"member": "coincidence interface of Si-terminated NiSi2(111) with Si-terminated 3C-SiC(111)", "r²SCAN": -2.3, "PBEsol": -2.02, "RPBE": -2.09}, {"member": "coincidence interface of Si-terminated NiSi2(111) with N-terminated TiN(111)", "r²SCAN": -1.76, "PBEsol": -1.84, "RPBE": -1.65}, {"member": "coincidence interface of Si-terminated NiSi2(111) with Ti-terminated TiN(111)", "r²SCAN": -2.01, "PBEsol": -1.89, "RPBE": -1.76}, {"member": "coincidence interface of Si-terminated NiSi2(111) with Ta-terminated WC-type TaN(0001)", "r²SCAN": -1.94, "PBEsol": -2.03, "RPBE": -1.88}, {"member": "metastable form of the coincidence interface of Si-terminated NiSi2(111) with O-terminated α-quartz SiO2(0001)", "note": "The clean interface is only metastable. ", "r²SCAN": -3.38, "PBEsol": -3.15, "RPBE": -3.08}, {"member": "coincidence interface of Si-terminated NiSi2(111) with O-terminated α-quartz SiO2(0001)", "note": "A form that counts at the interface moves three or more of the host's atoms by over 0.6 Å in this narrow cell, so its energy may depend on the coverage. ", "r²SCAN": -3.68, "PBEsol": -3.37, "RPBE": -3.36}], "agreement": {"margin": 0.05, "all methods": {"on_each_member's_sign": {"agree": 7, "disagree": 0}, "on_each_pair's_order": {"agree": 18, "disagree": 1, "too_close_to_tell": 2}}, "PBEsol against r²SCAN": {"on_each_member's_sign": {"agree": 7, "disagree": 0}, "on_each_pair's_order": {"agree": 18, "disagree": 1, "too_close_to_tell": 2}, "mean_difference": 0.134, "mean_absolute_difference_as_percent_of_the_mean_size": 7.7, "mean_absolute_difference_in_changes_between_members_as_percent_of_their_mean_size": 20.6}, "RPBE against r²SCAN": {"on_each_member's_sign": {"agree": 7, "disagree": 0}, "on_each_pair's_order": {"agree": 20, "disagree": 1}, "mean_difference": 0.207, "mean_absolute_difference_as_percent_of_the_mean_size": 8.7, "mean_absolute_difference_in_changes_between_members_as_percent_of_their_mean_size": 12.3}}}, {"quantity": "change in the ideal work of separation, in eV for each guest, when the interface is parted into two free faces, with the guest on the face of the wire", "methods_and_checks": ["r²SCAN relaxations, from a learned potential's search, with the other methods as single points on those structures, scaled to their own lattices. They're at 0 K, with one guest in a small periodic cell. A guest is kept to its named sort of site, in the bulk too, though it may prefer another. In our tests on 6 cases at interfaces, twice the area moved the lowest segregation energy by 0.04 eV on average (8% of the mean size, and at most 0.11 eV), and the change in the work of separation by 0.07 eV on average (8% of the mean size, and at most 0.18 eV). Harder searches on other potentials found a form over 0.05 eV lower, in the bulk or at the interface, in none of 20 random cases, and on the faces in 4 of 20. None of those tests had a compound wire or SiO2. An added guest in a conducting compound has many forms. This sort missed its lab check, of the sign of a guest's effect on adhesion. With the guest in the lowest form that counted on either face, r²SCAN (in some cases r²SCAN+rVV10) had the right sign in 12 of 13 cases where it lowers a measured adhesion, and in 6 of 11 where it raises one (3 of 11 before we found values on oxides' faces unsound, and stopped counting them). With the guest kept on the wire's face those were 9 of 13 and 9 of 11. Most of the measurements are loose, and a bare face can be far more reactive than a real one."], "members": [{"member": "metastable form of the coincidence interface of Si-terminated NiSi2(111) with N-terminated TiN(111)", "note": "The clean interface is only metastable. Relaxed again without the guest, the host of the form on the TiN ends in another form, 0.19 eV below the clean parted cell in r²SCAN. The guest's energies there count from that host. If it takes that form only once the guest has gone, they're too high by as much. A form on the TiN that relaxed about 3.1 eV lower than the one given there isn't counted, since in it the guest has sunk into the other material, or displaced one of its atoms. The clean NiSi2 parts more easily within itself, so this isn't where the joint would break, and its own atoms may also gain by staying on the other face. So its faces are metastable, and the value of a guest that disturbs them is unsure by up to about 1.4 eV.", "r²SCAN": -1.3, "PBEsol": -1.42, "RPBE": -1.39}, {"member": "coincidence interface of Si-terminated NiSi2(111) with Si-terminated 3C-SiC(111)", "note": "In r²SCAN, PBEsol and RPBE, on the faces, the cell without the guest is magnetic, and the guest can change its moments. The clean NiSi2 parts more easily within itself, so this isn't where the joint would break, and its own atoms may also gain by staying on the other face. ", "r²SCAN": 0.88, "PBEsol": 0.6, "RPBE": 0.63}, {"member": "coincidence interface of Si-terminated NiSi2(111) with N-terminated TiN(111)", "note": "Relaxed again without the guest, the host of the form on the NiSi2 ends in another form, 0.21 eV below the clean parted cell in r²SCAN. The guest's energies there count from that host. If it takes that form only once the guest has gone, they're too high by as much. Relaxed again without the guest, the host of the form on the TiN ends in another form, 0.19 eV below the clean parted cell in r²SCAN. The guest's energies there count from that host. If it takes that form only once the guest has gone, they're too high by as much. The clean NiSi2 parts more easily within itself, so this isn't where the joint would break, and its own atoms may also gain by staying on the other face. So its faces are metastable, and the value of a guest that disturbs them is unsure by up to about 1.0 eV.", "r²SCAN": -1.19, "PBEsol": -0.98, "RPBE": -1.13}, {"member": "coincidence interface of Si-terminated NiSi2(111) with Ti-terminated TiN(111)", "note": "In r²SCAN, PBEsol and RPBE, on the faces, the cell without the guest is magnetic, and the guest can change its moments. The clean NiSi2 parts more easily within itself, so this isn't where the joint would break, and its own atoms may also gain by staying on the other face.", "r²SCAN": 0.58, "PBEsol": 0.53, "RPBE": 0.22}, {"member": "coincidence interface of Si-terminated NiSi2(111) with Ta-terminated WC-type TaN(0001)", "note": "In r²SCAN, on the faces, the cell without the guest is magnetic, which may be an artefact. The clean NiSi2 parts more easily within itself, so this isn't where the joint would break, and its own atoms may also gain by staying on the other face.", "r²SCAN": 0.52, "PBEsol": 0.67, "RPBE": 0.34}, {"member": "metastable form of the coincidence interface of Si-terminated NiSi2(111) with O-terminated α-quartz SiO2(0001)", "note": "The clean interface is only metastable. In r²SCAN, PBEsol and RPBE, on the faces, the cell without the guest is magnetic, and the guest can change its moments. The clean NiSi2 parts more easily within itself, so this isn't where the joint would break, and its own atoms may also gain by staying on the other face. So its faces are metastable, and the value of a guest that disturbs them is unsure by up to about 1.2 eV. The bare oxygen-rich face is far more reactive than a real one, and the lowest way of pairing its oxygens wasn't searched for.", "r²SCAN": 0.22, "PBEsol": 0.15, "RPBE": 0.16}, {"member": "coincidence interface of Si-terminated NiSi2(111) with O-terminated α-quartz SiO2(0001)", "note": "A form that counts at the interface moves three or more of the host's atoms by over 0.6 Å in this narrow cell, so its energy may depend on the coverage. The clean NiSi2 parts more easily within itself, so this isn't where the joint would break, and its own atoms may also gain by staying on the other face. The bare oxygen-rich face is far more reactive than a real one, and the lowest way of pairing its oxygens wasn't searched for.", "r²SCAN": 0.99, "PBEsol": 0.77, "RPBE": 0.75}], "agreement": {"margin": 0.05, "all methods": {"on_each_member's_sign": {"agree": 7, "disagree": 0}, "on_each_pair's_order": {"agree": 19, "disagree": 2}}, "PBEsol against r²SCAN": {"on_each_member's_sign": {"agree": 7, "disagree": 0}, "on_each_pair's_order": {"agree": 19, "disagree": 2}, "mean_difference": -0.0543, "mean_absolute_difference_as_percent_of_the_mean_size": 19.4, "mean_absolute_difference_in_changes_between_members_as_percent_of_their_mean_size": 20.1}, "RPBE against r²SCAN": {"on_each_member's_sign": {"agree": 7, "disagree": 0}, "on_each_pair's_order": {"agree": 20, "disagree": 1}, "mean_difference": -0.16, "mean_absolute_difference_as_percent_of_the_mean_size": 21.8, "mean_absolute_difference_in_changes_between_members_as_percent_of_their_mean_size": 15.7}}}, {"quantity": "change in the ideal work of separation, in eV for each guest, when the interface is parted into two free faces, with the guest on the face of the other material", "methods_and_checks": ["r²SCAN relaxations, from a learned potential's search, with the other methods as single points on those structures, scaled to their own lattices. They're at 0 K, with one guest in a small periodic cell. A guest is kept to its named sort of site, in the bulk too, though it may prefer another. In our tests on 6 cases at interfaces, twice the area moved the lowest segregation energy by 0.04 eV on average (8% of the mean size, and at most 0.11 eV), and the change in the work of separation by 0.07 eV on average (8% of the mean size, and at most 0.18 eV). Harder searches on other potentials found a form over 0.05 eV lower, in the bulk or at the interface, in none of 20 random cases, and on the faces in 4 of 20. None of those tests had a compound wire or SiO2. An added guest in a conducting compound has many forms. This sort missed its lab check, of the sign of a guest's effect on adhesion. With the guest in the lowest form that counted on either face, r²SCAN (in some cases r²SCAN+rVV10) had the right sign in 12 of 13 cases where it lowers a measured adhesion, and in 6 of 11 where it raises one (3 of 11 before we found values on oxides' faces unsound, and stopped counting them). With the guest kept on the wire's face those were 9 of 13 and 9 of 11. Most of the measurements are loose, and a bare face can be far more reactive than a real one."], "members": [{"member": "metastable form of the coincidence interface of Si-terminated NiSi2(111) with N-terminated TiN(111)", "note": "The clean interface is only metastable. Relaxed again without the guest, the host of the form on the TiN ends in another form, 0.19 eV below the clean parted cell in r²SCAN. The guest's energies there count from that host. If it takes that form only once the guest has gone, they're too high by as much. A form on the TiN that relaxed about 3.1 eV lower than the one given there isn't counted, since in it the guest has sunk into the other material, or displaced one of its atoms. The clean NiSi2 parts more easily within itself, so this isn't where the joint would break, and its own atoms may also gain by staying on the other face. So its faces are metastable, and the value of a guest that disturbs them is unsure by up to about 1.4 eV.", "r²SCAN": 2.16, "PBEsol": 2.27, "RPBE": 1.39}, {"member": "coincidence interface of Si-terminated NiSi2(111) with Si-terminated 3C-SiC(111)", "note": "In r²SCAN, PBEsol and RPBE, on the faces, the cell without the guest is magnetic, and the guest can change its moments. The clean NiSi2 parts more easily within itself, so this isn't where the joint would break, and its own atoms may also gain by staying on the other face. ", "r²SCAN": -0.38, "PBEsol": -0.88, "RPBE": -0.59}, {"member": "coincidence interface of Si-terminated NiSi2(111) with N-terminated TiN(111)", "note": "Relaxed again without the guest, the host of the form on the NiSi2 ends in another form, 0.21 eV below the clean parted cell in r²SCAN. The guest's energies there count from that host. If it takes that form only once the guest has gone, they're too high by as much. Relaxed again without the guest, the host of the form on the TiN ends in another form, 0.19 eV below the clean parted cell in r²SCAN. The guest's energies there count from that host. If it takes that form only once the guest has gone, they're too high by as much. The clean NiSi2 parts more easily within itself, so this isn't where the joint would break, and its own atoms may also gain by staying on the other face. So its faces are metastable, and the value of a guest that disturbs them is unsure by up to about 1.0 eV.", "r²SCAN": 2.33, "PBEsol": 2.68, "RPBE": 1.65}, {"member": "coincidence interface of Si-terminated NiSi2(111) with Ti-terminated TiN(111)", "note": "In r²SCAN, PBEsol and RPBE, on the faces, the cell without the guest is magnetic, and the guest can change its moments. The clean NiSi2 parts more easily within itself, so this isn't where the joint would break, and its own atoms may also gain by staying on the other face.", "r²SCAN": -2.49, "PBEsol": -2.53, "RPBE": -2.53}, {"member": "coincidence interface of Si-terminated NiSi2(111) with Ta-terminated WC-type TaN(0001)", "note": "In r²SCAN, on the faces, the cell without the guest is magnetic, which may be an artefact. The clean NiSi2 parts more easily within itself, so this isn't where the joint would break, and its own atoms may also gain by staying on the other face.", "r²SCAN": -2.7, "PBEsol": -2.49, "RPBE": -2.51}], "agreement": {"margin": 0.05, "all methods": {"on_each_member's_sign": {"agree": 5, "disagree": 0}, "on_each_pair's_order": {"agree": 9, "disagree": 0, "too_close_to_tell": 1}}, "PBEsol against r²SCAN": {"on_each_member's_sign": {"agree": 5, "disagree": 0}, "on_each_pair's_order": {"agree": 9, "disagree": 0, "too_close_to_tell": 1}, "mean_difference": 0.026, "mean_absolute_difference_as_percent_of_the_mean_size": 12.0, "mean_absolute_difference_in_changes_between_members_as_percent_of_their_mean_size": 13.3}, "RPBE against r²SCAN": {"on_each_member's_sign": {"agree": 5, "disagree": 0}, "on_each_pair's_order": {"agree": 9, "disagree": 0, "too_close_to_tell": 1}, "mean_difference": -0.302, "mean_absolute_difference_as_percent_of_the_mean_size": 18.8, "mean_absolute_difference_in_changes_between_members_as_percent_of_their_mean_size": 17.4}}}]}